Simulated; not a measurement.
{"series": "W on Ta's site in different crystals", "what_changes": "the host, in order of its band gap", "about": "These values are gathered from the members' own records, and the series may have further members that aren't given here. A pair of members is compared in the methods that have both. The methods disagree on it if two put it in opposite orders, each by more than any stated margin, and it's otherwise too close to tell if one is within that margin. Signs are counted likewise. A percentage is null where the mean size is within the margin. Agreement between methods doesn't show that they're right.", "quantities": [{"quantity": "the donor level, at which it stops being positive, in eV below the conduction-band bottom", "methods_and_checks": ["Each member is one guest atom in a supercell at one k-point, corrected for the cell's size, and usually by a larger cell in r²SCAN, which in narrow gaps has four. With VASP its structures were searched for in PBEsol and relaxed in r²SCAN, with rVV10 where that is named. The hybrids HSE06 and DD-RSH-CAM, in our DFT code, start mainly from those and from each other's, and r²SCAN's levels are set against HSE06's band edges, so the three aren't independent. Spin–orbit coupling is left out. Where an element has several sites, members may be on different ones. A value that isn't settled is left out, and the members' own records have further doubts. On 104 measured levels r²SCAN was 14% of the gap off on average, which passed our mark. It missed on 3d metals on a site and in Ge. On 105 measured levels HSE06 was 13% of the gap off on average, which passed our mark. It missed on 3d metals on a site, on interstitials and in Ge. On 98 measured levels DD-RSH-CAM was 16% of the gap off on average, which passed our mark. It missed on 3d metals on a site, on interstitials, in Ge, on single acceptors, on interstitial hydrogen and on 3d metals. The tests of the method as it's run here weren't blind: the calculation, and our rules for which values count, were refined after results on those cases had been seen, though nothing was fitted to them. In earlier blind tests against measurement, all three passed our mark on hydrogen and missed it on single donors, and r²SCAN passed it on 3d metals and missed it on single acceptors. A level in the gap is never negative, so the tally of signs says nothing here."], "members": [{"member": "Ta3N5 (Cmcm)", "r²SCAN": 0.15, "HSE06": 0.08, "DD-RSH-CAM": 0.11}, {"member": "Ta2O5 (C2/c)", "r²SCAN": 1.11, "HSE06": 1.08, "DD-RSH-CAM": 1.5}, {"member": "LiTaO3 (R3c)", "note": "It isn't settled in DD-RSH-CAM.", "r²SCAN": 1.24, "HSE06": 1.2}], "agreement": {"margin": 0.05, "all methods": {"on_each_member's_sign": {"agree": 3, "disagree": 0}, "on_each_pair's_order": {"agree": 3, "disagree": 0}}, "HSE06 against r²SCAN": {"on_each_member's_sign": {"agree": 3, "disagree": 0}, "on_each_pair's_order": {"agree": 3, "disagree": 0}, "mean_difference": -0.0467, "mean_absolute_difference_as_percent_of_the_mean_size": 5.6, "mean_absolute_difference_in_changes_between_members_as_percent_of_their_mean_size": 3.7}, "DD-RSH-CAM against r²SCAN": {"on_each_member's_sign": {"agree": 2, "disagree": 0}, "on_each_pair's_order": {"agree": 1, "disagree": 0}, "mean_difference": 0.175, "mean_absolute_difference_as_percent_of_the_mean_size": 34.1, "mean_absolute_difference_in_changes_between_members_as_percent_of_their_mean_size": 44.8}}}, {"quantity": "the acceptor level, at which it turns negative, in eV above the valence-band top", "methods_and_checks": ["Each member is one guest atom in a supercell at one k-point, corrected for the cell's size, and usually by a larger cell in r²SCAN, which in narrow gaps has four. With VASP its structures were searched for in PBEsol and relaxed in r²SCAN, with rVV10 where that is named. The hybrids HSE06 and DD-RSH-CAM, in our DFT code, start mainly from those and from each other's, and r²SCAN's levels are set against HSE06's band edges, so the three aren't independent. Spin–orbit coupling is left out. Where an element has several sites, members may be on different ones. A value that isn't settled is left out, and the members' own records have further doubts. On 104 measured levels r²SCAN was 14% of the gap off on average, which passed our mark. It missed on 3d metals on a site and in Ge. On 105 measured levels HSE06 was 13% of the gap off on average, which passed our mark. It missed on 3d metals on a site, on interstitials and in Ge. On 98 measured levels DD-RSH-CAM was 16% of the gap off on average, which passed our mark. It missed on 3d metals on a site, on interstitials, in Ge, on single acceptors, on interstitial hydrogen and on 3d metals. The tests of the method as it's run here weren't blind: the calculation, and our rules for which values count, were refined after results on those cases had been seen, though nothing was fitted to them. In earlier blind tests against measurement, all three passed our mark on hydrogen and missed it on single donors, and r²SCAN passed it on 3d metals and missed it on single acceptors. A level in the gap is never negative, so the tally of signs says nothing here."], "members": [{"member": "Ta3N5 (Cmcm)", "note": "None was found in each method."}, {"member": "Ta2O5 (C2/c)", "r²SCAN": 4.03, "HSE06": 4.14, "DD-RSH-CAM": 4.65}, {"member": "LiTaO3 (R3c)", "note": "It isn't settled in DD-RSH-CAM.", "r²SCAN": 4.44, "HSE06": 4.5}], "agreement": {"margin": 0.05, "all methods": {"on_each_member's_sign": {"agree": 2, "disagree": 0}, "on_each_pair's_order": {"agree": 1, "disagree": 0}}, "HSE06 against r²SCAN": {"on_each_member's_sign": {"agree": 2, "disagree": 0}, "on_each_pair's_order": {"agree": 1, "disagree": 0}, "mean_difference": 0.085, "mean_absolute_difference_as_percent_of_the_mean_size": 2.0, "mean_absolute_difference_in_changes_between_members_as_percent_of_their_mean_size": 12.2}}}, {"quantity": "formation energy from the elements at 0 K, with the Fermi level in mid-gap, in eV", "methods_and_checks": ["The guest comes from its element at 0 K, and any atom that it replaces returns to its own, so no compound limits their chemical potentials. The Fermi level is in the middle of HSE06's gap, and each method has its own lowest charge there. The elements have r²SCAN's structures and magnetic orders in each method, but for weak moments and moves worth under 0.05 eV, and any change that r²SCAN found in a larger supercell is added in each. Unless it's noted otherwise, the r²SCAN and rev-vdW-DF2 values are VASP's, shifted by our DFT code's difference from it on single points in r²SCAN. The HSE06 value comes from the same code and supercells as its levels, with no dispersion forces. The rev-vdW-DF2 value comes from single points in VASP on r²SCAN's structures and spins, at each charge within 0.5 eV of the lowest in r²SCAN. HSE06's and rev-vdW-DF2's formation energies haven't been checked against measurements."], "members": [{"member": "Ta3N5 (Cmcm)", "note": "HSE06's value rests on elemental Ta and W, and a hybrid is poorly suited to a metal with partly filled d bands.", "r²SCAN": 1.8, "HSE06": 1.93, "rev-vdW-DF2": 1.66}, {"member": "Ta2O5 (C2/c)", "note": "HSE06's value rests on elemental Ta and W, and a hybrid is poorly suited to a metal with partly filled d bands. The shift of VASP's values is 0.29 eV downwards.", "r²SCAN": 2.22, "HSE06": 2.39, "rev-vdW-DF2": 1.99}, {"member": "LiTaO3 (R3c)", "note": "HSE06's value rests on elemental Ta and W, and a hybrid is poorly suited to a metal with partly filled d bands. The shift of VASP's values is 0.29 eV downwards.", "r²SCAN": 2.18, "HSE06": 2.34, "rev-vdW-DF2": 1.97}], "agreement": {"margin": 0.1, "all methods": {"on_each_member's_sign": {"agree": 3, "disagree": 0}, "on_each_pair's_order": {"agree": 2, "disagree": 0, "too_close_to_tell": 1}}, "HSE06 against r²SCAN": {"on_each_member's_sign": {"agree": 3, "disagree": 0}, "on_each_pair's_order": {"agree": 2, "disagree": 0, "too_close_to_tell": 1}, "mean_difference": 0.153, "mean_absolute_difference_as_percent_of_the_mean_size": 7.4, "mean_absolute_difference_in_changes_between_members_as_percent_of_their_mean_size": 9.5}, "rev-vdW-DF2 against r²SCAN": {"on_each_member's_sign": {"agree": 3, "disagree": 0}, "on_each_pair's_order": {"agree": 2, "disagree": 0, "too_close_to_tell": 1}, "mean_difference": -0.193, "mean_absolute_difference_as_percent_of_the_mean_size": 9.4, "mean_absolute_difference_in_changes_between_members_as_percent_of_their_mean_size": 21.4}}}]}